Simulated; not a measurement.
{"formula": "SrLaAgGe", "space_group": "F-43m", "property": "orbital make-up of the electronic states", "method": {"name": "r²SCAN, with Löwdin's projections of the states", "program": "our DFT code", "known_error": "In our tests on 61 crystals, our DFT code and VASP agreed within 0.05 eV on a centre and 1 point on a share nine times in ten, but another choice of orbitals often changes a share by 10 to 60% of itself, and typically moves a centre by 0.1 eV, or by 0.3 for an early metal's d and 0.7 for a metal's p."}, "notes": ["Our DFT code projects the states on free atoms' orbitals, made orthogonal by Löwdin's method, and our own script averages over energy, so counts and shares are approximate.", "A shell's centre is the mean energy of the middle 80% of its filled states, over all its element's atoms, and its marks are the means around their 10% and 90% points. Its count includes its share of the bonds, so a formally empty shell has one too.", "Energies are from the Fermi level, and states are counted down to −12 eV, or −17 for La 5d, Ge 4s and Ge 4p. A shell may have gaps between its marks, so its centre is a mean and needn't be a level. Weight in a distant band can pull a mark far out, and the centre too.", "Densities of states are of both spins, and are converged to about 5%, except beside narrow peaks and in dips. Those at the Fermi level are averaged over about 0.1 eV, so beside a steep edge they take in its tail.", "The rest of the states lies in shells that aren't named, such as most elements' outer s, or in no orbital, as between the atoms. Most metals' empty p shells aren't projected on, so their neighbours' counts and shares take in part of that weight.", "The empty d shell of Sr is projected on for the shares, and not for the counts.", "The d shells of Sr and La are wide enough to take in part of the neighbours' states, so their weight in the filled states and at the Fermi level can be too high.", "The f shell of La is empty in the free atom, so its count is mixed in from other states, and its weight in the filled states and at the Fermi level depends much on the projection."], "structure": {"cell": {"a": 7.619}, "sites": [["Sr", "4a", 0, 0, 0], ["La", "4b", 0.5, 0.5, 0.5], ["Ag", "4c", 0.25, 0.25, 0.25], ["Ge", "4d", 0.75, 0.75, 0.75]], "relaxed_in": "r²SCAN", "starting_structure": "a calculated one from the Alexandria database"}, "values": {"filled_shells": {"La 5d": {"electrons_per_atom": 2.2, "centre_eV": -2.33, "lower_mark_eV": -6.2, "upper_mark_eV": -0.8}, "La 4f": {"electrons_per_atom": 0.2, "centre_eV": -1.42, "lower_mark_eV": -4.7, "upper_mark_eV": -0.3}, "Ag 4d": {"electrons_per_atom": 9.8, "centre_eV": -5.26, "lower_mark_eV": -5.3, "upper_mark_eV": -5.1}, "Ge 4s": {"electrons_per_atom": 1.6, "centre_eV": -8.14, "lower_mark_eV": -8.4, "upper_mark_eV": -6.6}, "Ge 4p": {"electrons_per_atom": 3.5, "centre_eV": -1.78, "lower_mark_eV": -3.4, "upper_mark_eV": -1.0}}, "states_at_the_fermi_level_per_eV_per_atom": 0.18, "mean_states_per_eV_per_atom_in_ranges_from_the_fermi_level": {"−1.5 to 0 eV": 0.46, "−0.3 to 0 eV": 0.16, "0 to 0.3 eV": 0.55, "0 to 1.5 eV": 1.35}, "shares_at_the_fermi_level_percent": {"La 5d": 36, "Sr 4d": 18, "Ge 4p": 16, "La 4f": 10, "Ge 4s": 4, "Ag 4d": 2, "the rest": 15}, "states_at_the_fermi_level_per_eV_per_atom_of_its_element": {"Sr 4d": 0.13, "La 5d": 0.26, "La 4f": 0.07, "Ag 4d": 0.011, "Ge 4s": 0.03, "Ge 4p": 0.12}}, "ground_state": {"method": "r²SCAN", "program": "our DFT code", "energy_above_hull_meV_per_atom": 106, "magnetic_order": "none"}, "notes_on_the_results": {"notes": ["Within 1.5 eV of the Fermi level the density of states, per eV and atom and averaged over about 0.1 eV, is highest (4.07) at the upper end of that range. Within 1.5 eV of the Fermi level it is lowest (0.13) at −0.05 eV."]}, "run_times": {"this_property": ["Our DFT code, r²SCAN single point with density of states, 2 runs (4 atoms, 8×8×8 k-mesh, 15×15×15 k-mesh for the density of states): 19 s each on 4 vCPUs (AMD EPYC).", "Of these, the runs added for the analysis of the shells (methods run: r²SCAN) used 76 vCPU-seconds.", "Of these, the runs added for the analysis of the Fermi level (methods run: r²SCAN) used 76 vCPU-seconds.", "A calculation may also rest on runs that weren't added for it."]}}